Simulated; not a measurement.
{"formula": "CsRb2RuCl6", "space_group": "R-3m", "property": "a calculation that gave no result", "of": {"calculation": "magnetocrystalline anisotropy", "settings": {"functional": "r2SCAN", "self-consistent": false}}, "method": {"name": "magnetocrystalline anisotropy, for the crystal as relaxed in r²SCAN+rVV10", "program": "dft"}, "notes": ["The remaining notes are on the crystal's structure and ground state.", "Without a U, the gap in r²SCAN+rVV10 of a compound with moments on an open d shell can be several times too narrow.", "r²SCAN+rVV10 can choose the wrong magnetic order, or give one to a crystal that really has none."], "caution": "The crystal's structure or ground state is in some doubt; see the notes after the results.", "structure": {"cell": {"a": 7.03, "c": 48.883}, "sites": [["Cs", "6c", 0, 0, 0.085], ["Rb", "6c", 0, 0, 0.1887], ["Rb", "6c", 0, 0, 0.3556], ["Ru", "3a", 0, 0, 0], ["Ru", "3b", 0, 0, 0.5], ["Cl", "18h", 0.1578, 0.8422, 0.5285], ["Cl", "18h", 0.1592, 0.8408, 0.9716]], "relaxed_in": "r²SCAN+rVV10", "starting_structure": "a calculated one from the Alexandria database"}, "ground_state": {"method": "r²SCAN+rVV10", "program": "dft", "energy_above_hull_meV_per_atom": 63, "magnetic_order": "ferromagnetic", "kind_of_order_is_decided_in_this_method": false}, "notes_on_the_results": {"notes": ["The anisotropy is not settled, since in r²SCAN the spins don't keep the calculated order.", "The remaining notes are on the crystal's structure and ground state.", "The magnetic order is undecided, since the lowest states are too close to rank with confidence. The spins lie 7.0 Å or more apart and hardly couple, so they would be paramagnetic at all but the lowest temperatures.", "A distortion to a lower symmetry shifts atoms by up to 0.01 Å, which is averaged out in the structure that is given.", "The ground state leaves out spin–orbit coupling, which is strong on Ru, and can change or remove the moments, and with them the order and any gap."]}, "run_times": {"this_calculation": ["r²SCAN single point with force-theorem magnetic anisotropy, stopped by an error (20 atoms, 30 k-points, spin-polarised): 65 s on 16 vCPUs (AMD EPYC).", "r²SCAN single point, 2 runs (20 atoms, spin-polarised): 29 s (30 k-points) and 8.7 min (64 k-points) on 16 vCPUs.", "Together these used 2.7 vCPU-hours."]}}